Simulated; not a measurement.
{"formula": "YMn2O5", "space_group": "Pbam", "property": "surface energy and band edges", "of": {"face": "(0 1 0)", "terminations": ["Mn, with O at 0.71 Å beneath it as cut", "Y, with 2 O at 0.29 Å beneath it as cut"]}, "method": {"name": "r²SCAN+U (U = 1.7 eV on Mn) on a slab", "program": "dft"}, "notes": ["The slab's two sides differ, so its energy and stress are their means, and any pair of numbers is in the order of the terminations.", "With a U, the d or f electrons at a face may have several states, and no other was sought.", "The slab is bare and stoichiometric. A learned potential (PET-OMat) chose its cut.", "The remaining notes are on the crystal's structure and ground state.", "In our tests on oxides, the gap in r²SCAN with a U missed measured ones by 0.5 eV on average, and was about as often too wide as too narrow.", "r²SCAN+U can choose the wrong magnetic order, or give one to a crystal that really has none."], "caution": "Some of these results are doubtful; see the notes after them.", "values": {"mean_surface_energy_J_per_m2": null, "ionisation_energy_eV": null, "electron_affinity_eV": null}, "structure": {"cell": {"a": 7.266, "b": 8.49, "c": 5.686}, "sites": [["Y", "4g", 0.1379, 0.3288, 0], ["Mn", "4e", 0, 0, 0.2548], ["Mn", "4h", 0.0873, 0.6507, 0.5], ["O", "4f", 0, 0.5, 0.2713], ["O", "4g", 0.1624, 0.056, 0], ["O", "4h", 0.1512, 0.0675, 0.5], ["O", "8i", 0.1053, 0.794, 0.2428]], "relaxed_in": "r²SCAN+U (U = 1.7 eV on Mn)", "starting_structure": "a calculated one from the Materials Project", "slab": {"atoms": 128, "thickness_A": 34.0, "surface_cell": {"a": 5.69, "b": 7.27, "gamma": 90.0}}}, "ground_state": {"method": "r²SCAN+U", "program": "dft", "energy_above_hull_meV_per_atom": 0, "magnetic_order": "antiferromagnetic"}, "notes_on_the_results": {"notes": ["As cut, the slab has an electric field inside, from a polar cut or from charge that passes between its sides, and it wasn't relaxed. Another termination of this face needn't have one. Such a field tilts a slab's levels, and makes its energy depend on its thickness. So its figures are unreliable, and none is given as a value.", "The cut breaks 9.7 Mn–O (1.91 Å) and 9.7 Y–O (2.32 to 2.42 Å) bonds per nm², for the two new faces together."], "on_the_method": {"known_error": "None applies, since it gives no value."}}, "run_times": {"this_property": ["The learned potential PET-OMat, first guess at the structure, which DFT may not use (64 atoms): 12 s on 4 vCPUs (AMD EPYC).", "The learned potential PET-OMat, screening and relaxations of candidate slabs, 5 runs: from 38 s (at most 96 atoms) to 12 min (at most 200 atoms, 8 faces) on 16 vCPUs, summing to 19 min.", "r²SCAN+U relaxation in a fixed cell, 13 runs (spin-polarised): from 77 s (64 atoms, 9 k-points, cell with vacuum, 6 steps) to 18 min (128 atoms, 16 k-points, cell with vacuum, 7 steps) on 16 vCPUs, summing to 1.7 h.", "r²SCAN+U single point, 24 runs (spin-polarised): from 22 s (64 atoms, 20 k-points) to 16 min (192 atoms, 10 k-points, cell with vacuum) on 16 vCPUs, summing to 2.2 h.", "r²SCAN+U single point, 5 runs (spin-polarised, cell with vacuum): from 24 min (128 atoms, 80 k-points) to 36 min (192 atoms, 30 k-points) on 32 vCPUs (Intel Xeon), summing to 2.5 h.", "r²SCAN+U single point with band energies, 5 runs (spin-polarised): from 34 s (64 atoms, 12 k-points, bands at 1 k-point) to 50 min (192 atoms, 10 k-points, bands at 14 k-points, cell with vacuum) on 16 vCPUs, summing to 1.9 h.", "HSE06 single point with band energies (64 atoms, 8 k-points, bands at 3 k-points, spin-polarised): 2.4 min on 32 vCPUs (AMD EPYC).", "HSE06 single point, 3 runs (128 atoms, 3 k-points, spin-polarised, cell with vacuum): 2.0 to 3.8 h each on 32 vCPUs, summing to 7.9 h.", "HSE06 single point, unfinished (64 atoms, 9 k-points, spin-polarised, cell with vacuum): 20 h on 16 vCPUs (AMD EPYC).", "Together these used 752 vCPU-hours.", "These runs were for 7 cuts of its faces together."]}}